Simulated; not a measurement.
{"formula": "Sc6Ga2CN", "space_group": "Fm-3m", "property": "optical response and colour of a metal", "method": {"name": "r²SCAN", "program": "dft", "known_error": "In our tests on 21 metals, its reflectance near 633 nm missed the measured one by 4 percentage points in the median, but by 19 to 28 in copper, TiN and AuAl₂, and in an earlier test by 38 in VN."}, "notes": ["The spectrum is that of independent particles, without local fields or spin–orbit coupling. The free electrons' damping isn't calculated, but taken as 0.1 eV. The transitions between bands are smeared by 0.1 eV, and their lifetimes, which would smooth peaks and dips, are left out.", "A reflectance is a flat surface's at normal incidence, and the colour is that of its mirror reflection in daylight. They and ε are means over polarisations. The film is free-standing and has that mean ε, and the sunlight is AM1.5G. The sphere is far smaller than the wavelength, and a value for a range is a mean over photon energy. The dip is the lowest clear local minimum from 390 to 750 nm, and its place is only rough.", "The lowest plasmon is taken as the first energy at which ε₁ rises through zero with an ε₂ under 2, or under 5 if that zero is sharp. The strongest peak of energy loss can lie far higher."], "values": {"unscreened_plasma_energy_of_free_electrons_eV": 2.37, "lowest_plasmon_eV": 0.51, "interband_onset_eV": 0.81, "width_of_clear_window_above_plasmon_eV": 0.3, "reflectance_percent": {"450 nm": 55, "550 nm": 45, "633 nm": 51, "650 nm": 50}, "permittivity_at_633_nm": {"ε1": 14, "ε2": 23}, "dip_in_reflectance": {"wavelength_nm": 540, "reflectance_percent": 44}, "interband_ε2": {"0.5 eV": 0.0, "0.75 eV": 0.27, "1 eV": 7.3, "1.25 eV": 13, "1.5 eV": 18, "2 eV": 23, "3 eV": 17, "5 eV": 8.6}, "colour_CIELAB": {"L*": 75, "a*": 6, "b*": -6, "C*": 9}, "sunlight_absorbed_by_an_opaque_piece_percent": 53, "daylight_through_a_10_nm_film_percent": 23, "absorption_of_a_small_sphere_in_water_um2_per_um3": {"400 to 700 nm": 11, "700 to 1350 nm": 2.8}, "mean_interband_ε2_from_800_to_2500_nm": 7.9}, "structure": {"cell": {"a": 8.832}, "sites": [["Sc", "24e", 0.2507, 0, 0], ["Ga", "8c", 0.25, 0.25, 0.25], ["C", "4a", 0, 0, 0], ["N", "4b", 0.5, 0.5, 0.5]], "relaxed_in": "r²SCAN", "starting_structure": "a calculated one from the Alexandria database"}, "ground_state": {"method": "r²SCAN", "program": "dft", "energy_above_hull_meV_per_atom": 0, "magnetic_order": "none"}, "notes_on_the_results": {"notes": ["With the transitions between bands, the lowest plasmon lies at 0.51 eV, where the mean ε₁ rises through zero and ε₂, with the free electrons' part, is 4.1. With such a loss a zero counts only if its width is under a fifth of its energy, and this one's width is 0.09 eV, which depends on the assumed damping.", "Up to 8 eV, the mean ε₂ of the transitions between bands has 5 peaks, of which the lowest in energy and the most prominent are 23 at 2.0 eV, 24 at 2.6 eV, 12 at 3.9 eV and 11 at 4.7 eV. It first reaches 1 at 0.81 eV. It stays under 1 from the plasmon up to 0.81 eV, which is a clear window of 0.30 eV.", "Between 0.5 and 5 eV, a small sphere of it in water absorbs with its most prominent peak at 4.22 eV, where its cross-section for each volume is 50 μm² per μm³ and ε is −0.70 + 8.1i. The sphere's plasmon needs ε₁ near −3.5 and a small ε₂."]}, "run_times": {"this_property": ["r²SCAN single point with independent-particle optics (10 atoms, 7×7×7 k-mesh, 82 empty bands, k·p interpolation between the k-points): 5.0 min on 4 vCPUs (AMD EPYC)."]}}